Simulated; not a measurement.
{"title": "Cl* + H* → HCl(g), at neighbouring atoms of two dimers in one row (Ge–Cl and Ge–H) on Si₀.₅Ge₀.₅(001)-2×1, strained to the lattice of Si (−2.0%)", "sort": "recombinative desorption", "process": "epitaxy on Si₀.₅Ge₀.₅ from the vapour, or its doping, pretreatment or contamination", "equation": "Cl* + H* → HCl(g)", "surface": "Si₀.₅Ge₀.₅(001)-2×1, strained to the lattice of Si (−2.0%): rows of dimers, eight to a cell. It is clean but for the reacting site. The site is neighbouring atoms of two dimers in one row (Ge and Ge), of which the first bears Cl and the second H. In the equation, * marks a group on the surface.", "series": [{"series": "recombinative desorption, as the crystal changes (reaction: Cl* + H* → HCl(g); face: (001)-2×1; cover of the other sites: none; strain: that of growth on Si; at neighbouring atoms of two dimers in one row (Ge–Cl and Ge–H))", "what_changes": "the crystal", "here": "Si₀.₅Ge₀.₅"}, {"series": "recombinative desorption, as the site's atoms change (reaction: Cl* + H* → HCl(g); crystal: Si₀.₅Ge₀.₅; face: (001)-2×1; cover of the other sites: none; site: neighbouring atoms of two dimers in one row; strain: that of growth on Si)", "what_changes": "the site's atoms", "here": "at neighbouring atoms of two dimers in one row (Ge–Cl and Ge–H)"}, {"series": "recombinative desorption, as the reaction changes (crystal: Si₀.₅Ge₀.₅; face: (001)-2×1; cover of the other sites: none; site: neighbouring atoms of two dimers in one row; site's atoms: Ge and Ge; strain: that of growth on Si)", "what_changes": "the reaction", "here": "Cl* + H* → HCl(g), at neighbouring atoms of two dimers in one row (Ge–Cl and Ge–H)"}, {"series": "recombinative desorption, as the site changes (reaction: Cl* + H* → HCl(g); crystal: Si₀.₅Ge₀.₅; face: (001)-2×1; cover of the other sites: none; site's atoms: Ge and Ge; strain: that of growth on Si)", "what_changes": "the site", "here": "at neighbouring atoms of two dimers in one row (Ge–Cl and Ge–H)"}, {"series": "recombinative desorption, as the cover of the other sites changes (reaction: Cl* + H* → HCl(g); crystal: Si₀.₅Ge₀.₅; face: (001)-2×1; strain: that of growth on Si; at neighbouring atoms of two dimers in one row (Ge–Cl and Ge–H))", "what_changes": "the cover of the other sites", "here": "none"}], "method": {"slab": "The slab has 7 atomic layers, and was built, before its strain, at the weighted mean of the r²SCAN+rVV10 lattice constants of Si and Ge. Its atoms are in one fixed random arrangement, apart from the site's, and other arrangements would give other values. Its lowest two layers are held, as is the underside's ending of H. The top's reconstruction and cover were chosen, and weren't tested against others. For this record DFT relaxed all but the 64 held atoms of the slab's 146 (Ge₅₈Si₅₄H₃₃Cl), in a periodic cell of 15.37 by 15.37 Å at 90° (2.36 nm²) that is 25 Å high.", "dft": "Plane-wave PAW DFT in our DFT code, with a cutoff of 510 eV (around which the plane waves fade out), the single k-point (0.25, 0.25), Gaussian smearing of 0.02 eV and a dipole correction. Each gas is one molecule in a box, at the same cutoff. Structures were converged on r²SCAN+rVV10's own forces, to 0.03 eV/Å unless a doubt says otherwise, by our optimiser, in which a learned potential only chooses the next point. Each energy is then a single point with a search for lower electronic states, magnetic ones included. The values in HSE06-D3(BJ), rev-vdW-DF2 and RPBE are such single points on r²SCAN+rVV10's structures, and not those methods' own minima or saddles. RPBE has no dispersion term, so can put a state that dispersion binds, as it does a large adsorbed molecule, far too high.", "search": "Paths were searched with the potential PET-MAD (PET-MAD-S 1.6, learned from r²SCAN without spin), with D3(BJ) added. From 1 choice of reacting atoms it relaxed 95 poses with the bonds half made, tried to climb from 1 of them to saddles, and drove the bonds from 10 other starts, and found 11 paths, repeats included. One of the lowest paths was then tried in DFT. Each saddle has a negative curvature in DFT, and was followed down on both sides. A lower path, or another reaction altogether, may exist.", "zero_point_terms": "They are harmonic, from the vibrations of 9 atoms at and around the reacting bonds, with all the others held. Each is for r²SCAN+rVV10's own states, and needn't suit a method whose value is between others."}, "known_errors": ["This sort of step missed our check against measurements. Against 6 measured barriers to the desorption of H₂ from Si, Ge and diamond, and of HCl and HBr from Ge, with zero-point terms added and the lowest of our mechanisms for each, r²SCAN+rVV10 was off by 0.33 eV on average (15% of their mean size), and too high in 4. On the same structures the error was 0.34 eV (15%) in HSE06-D3(BJ), 0.43 eV (19%) in rev-vdW-DF2, 0.49 eV (21%) in RPBE. Of 8 differences over 0.3 eV between those cases, r²SCAN+rVV10 had the right sign in 8, and was off by 0.63 eV (39%) on average. Most of the references rest on desorption peaks with an assumed prefactor, and are uncertain by about 15%. The largest misses, on diamond, are each for one mechanism. ", "In 94 random steps of this kind, a second search with two to four times the tries found a path more than 0.1 eV lower, or one with no barrier, in 6, where barriers averaged 1.0 eV. Six slower ones hadn't ended, and neither search can find a mechanism that wasn't among its routes.", "On our structures, mostly of non-metals, VASP's single points repeated 133 of r²SCAN+rVV10's barriers to 0.008 eV on average (1% of their mean size), and 159 reaction energies to 0.012 eV (1%). A finer k-mesh moved such values by under 0.01 eV on average (under 1%), and by 0.17 eV at most.", "Energies are electronic ones, extrapolated to no smearing, with no zero-point, thermal or entropy terms and no spin–orbit coupling. They hold for this slab and coverage, and the slab's size wasn't varied for this case."], "doubts": ["Some of these results are doubtful; see the notes after them."], "reacting_bonds": {"site_and_mechanism": "the two groups join and leave", "bonds_to_form": ["Cl146–H145"], "bonds_to_break": ["Ge15–H145"], "bonds_free_to_break_or_stay": ["Ge11–Cl146"]}, "outcome": "One saddle was found on the path. The path's largest rise is from the surface before the step to the products apart.", "values": [{"quantity": "barrier", "definition": "The energy of the saddle less that of the surface before the step.", "eV": {"r²SCAN+rVV10": 1.39, "HSE06-D3(BJ)": 1.32, "rev-vdW-DF2": 1.15, "RPBE": 1.11}, "agreement": "The slab's 3 methods with dispersion span 0.24 eV, or 17% of r²SCAN+rVV10's value.", "zero_point_term_to_add_eV": {"r²SCAN+rVV10": -0.03}}, {"quantity": "reverse barrier", "definition": "The energy of the saddle less that of the path's end.", "eV": {"r²SCAN+rVV10": 0.1, "HSE06-D3(BJ)": 0.12, "rev-vdW-DF2": 0.13, "RPBE": 0.1}, "agreement": "The slab's 3 methods with dispersion span 0.03 eV.", "zero_point_term_to_add_eV": {"r²SCAN+rVV10": 0.01}}, {"quantity": "largest rise", "definition": "Each method's own largest rise from one state to a later one, between the reactants and the products, among the states that it calculated. In r²SCAN+rVV10 it's from the surface before the step to the products apart.", "eV": {"r²SCAN+rVV10": 1.73, "HSE06-D3(BJ)": 1.67, "rev-vdW-DF2": 1.43, "RPBE": 1.11}, "agreement": "The slab's 3 methods with dispersion span 0.30 eV, or 17% of r²SCAN+rVV10's value.", "zero_point_term_to_add_eV": {"r²SCAN+rVV10": -0.06}}, {"quantity": "reaction energy", "definition": "The energy of the products apart less that of the surface before the step. It's negative where the step releases energy. The surface after is the lowest of 3 relaxed forms.", "eV": {"r²SCAN+rVV10": 1.73, "HSE06-D3(BJ)": 1.67, "rev-vdW-DF2": 1.43, "RPBE": 1.07}, "agreement": "The slab's 3 methods with dispersion agree on the sign, and span 0.30 eV, or 17% of r²SCAN+rVV10's value. RPBE, without dispersion, has the same sign as r²SCAN+rVV10.", "zero_point_term_to_add_eV": {"r²SCAN+rVV10": -0.06}}, {"quantity": "reaction energy before anything leaves", "definition": "The energy of the path's end less that of the surface before the step.", "eV": {"r²SCAN+rVV10": 1.29, "HSE06-D3(BJ)": 1.2, "rev-vdW-DF2": 1.02, "RPBE": 1.01}, "agreement": "The slab's 3 methods with dispersion agree on the sign, and span 0.27 eV, or 21% of r²SCAN+rVV10's value. RPBE, without dispersion, has the same sign as r²SCAN+rVV10.", "zero_point_term_to_add_eV": {"r²SCAN+rVV10": -0.04}}, {"quantity": "desorption energy of what leaves", "definition": "The energy of the products apart less that of the path's end. It includes the surface's relaxation afterwards, and no barrier to it was searched for.", "eV": {"r²SCAN+rVV10": 0.43, "HSE06-D3(BJ)": 0.48, "rev-vdW-DF2": 0.41, "RPBE": 0.06}, "agreement": "The slab's 3 methods with dispersion agree on the sign, and span 0.07 eV, or 16% of r²SCAN+rVV10's value. RPBE, without dispersion, has the same sign as r²SCAN+rVV10.", "zero_point_term_to_add_eV": {"r²SCAN+rVV10": -0.02}}], "rate_constants": {"about": "log₁₀ of rates in s⁻¹ over one saddle at one site, by harmonic transition-state theory. Each takes its method's energies, and r²SCAN+rVV10's quantum vibrations of the atoms that the zero-point terms cover, with those under 50 cm⁻¹ raised to that. The spread is that of the methods with dispersion. It isn't the whole error, since tunnelling, other paths, anharmonic motion and the other atoms' entropy are left out. None is given where a barrier is too low for the theory, or from a molecule that the method binds by under 3kT. They haven't been checked against measurements, and aren't rates of growth or etching.", "tables": [{"of": "From the surface before the step over the saddle. The products lie above this saddle, so the whole step can be far slower.", "rates": [{"celsius": 400, "log10_per_second": {"r²SCAN+rVV10": 3.8, "HSE06-D3(BJ)": 4.4, "rev-vdW-DF2": 5.7, "RPBE": 6.0}, "spread_in_decades": 1.9}, {"celsius": 600, "log10_per_second": {"r²SCAN+rVV10": 6.3, "HSE06-D3(BJ)": 6.7, "rev-vdW-DF2": 7.7, "RPBE": 7.9}, "spread_in_decades": 1.4}, {"celsius": 800, "log10_per_second": {"r²SCAN+rVV10": 7.8, "HSE06-D3(BJ)": 8.2, "rev-vdW-DF2": 9.0, "RPBE": 9.1}, "spread_in_decades": 1.2}, {"celsius": 1000, "log10_per_second": {"r²SCAN+rVV10": 8.8, "HSE06-D3(BJ)": 9.2, "rev-vdW-DF2": 9.8, "RPBE": 10.0}, "spread_in_decades": 1.0}]}, {"of": "Backwards from the path's end over the saddle. The molecule can desorb instead, so this doesn't rank gases by how readily they react.", "rates": [{"celsius": 400, "log10_per_second": {"r²SCAN+rVV10": 12.1, "HSE06-D3(BJ)": 11.9, "rev-vdW-DF2": 11.8, "RPBE": null}, "spread_in_decades": 0.3}, {"celsius": 600, "log10_per_second": {"r²SCAN+rVV10": 12.3, "HSE06-D3(BJ)": 12.2, "rev-vdW-DF2": 12.1, "RPBE": null}, "spread_in_decades": 0.2}, {"celsius": 800, "log10_per_second": {"r²SCAN+rVV10": null, "HSE06-D3(BJ)": 12.4, "rev-vdW-DF2": 12.3, "RPBE": null}}, {"celsius": 1000, "log10_per_second": {"r²SCAN+rVV10": null, "HSE06-D3(BJ)": 12.5, "rev-vdW-DF2": 12.5, "RPBE": null}}]}]}, "notes": ["Some of this surface's bare mixed dimers have Si up, as a row's tilts were started alternating. ", "HSE06-D3(BJ)'s values are less sure, since the program warned of the surface before the step, the saddle, the path's end and the surface after the step (dispersion reference change)."], "states": {"about": "All of these are r²SCAN+rVV10's, unless a key names another method. An atom's number is its place in the cell, and a bonded neighbour is any atom within about 1.3 times the sum of the covalent radii, which at a saddle can be a mere contact. Energies count from the surface before the step, with any arriving gas far away. An imaginary wavenumber is from DFT's curvature along a direction that the optimiser's model gave, so its size is a lower limit. Stiff vibrations are the harmonic ones above 1300 cm⁻¹, of the atoms around the reacting bonds alone. Bader's charges are left out where their basins were doubtful, and on a slab with covalent bonds between like atoms, where their signs can mislead. Löwdin's are on another scale, and are too positive by the electrons that their orbitals miss, as their mean shows. A slab's gap and edges are those of the whole thin slab at its k-points, surface states and underside included, so they aren't the material's own. Those points omit Γ, so they can overstate even the slab's gap, and serve only to compare states. Where a molecule has no bound empty level, its LUMO is a state of its box. The dipole is the whole cell's, and is positive where its positive end is on top.", "in_order": [{"state": "the surface before the step", "is": "a minimum", "energy_eV": 0.0, "lengths_Å": {"Cl146–H145": 3.8, "Ge15–H145": 1.53, "Ge11–Cl146": 2.21}, "stiff_vibrations_per_cm": [2098], "bonded_neighbours_Å": {"Ge11": "Cl146 2.21, Si27 2.39, Ge23 2.44, Ge12 2.57", "Ge15": "H145 1.53, Si27 2.38, Si31 2.38, Ge16 2.48", "H145": "Ge15 1.53", "Cl146": "Ge11 2.21"}, "loewdin_charges_e": {"Ge11": 0.27, "Ge15": 0.07, "H145": 0.01, "Cl146": -0.29, "mean of all atoms": 0.03}, "gap_eV": {"r²SCAN+rVV10": 0.77, "HSE06-D3(BJ)": 1.15}, "band_edges_from_the_vacuum_eV": {"r²SCAN+rVV10": {"highest_filled": -5.37, "lowest_empty": -4.6}, "HSE06-D3(BJ)": {"highest_filled": -5.52, "lowest_empty": -4.37}}, "dipole_e_Å": -0.39}, {"state": "the path's start", "is": "a minimum", "energy_eV": 0.0, "lengths_Å": {"Cl146–H145": 3.8, "Ge15–H145": 1.53, "Ge11–Cl146": 2.21}}, {"state": "the saddle", "is": "a saddle", "energy_eV": 1.39, "lengths_Å": {"Cl146–H145": 1.29, "Ge15–H145": 3.47, "Ge11–Cl146": 2.85}, "angles_deg": {"Ge15–H145–Cl146": 114, "Ge11–Cl146–H145": 93}, "imaginary_wavenumber_per_cm": 221, "stiff_vibrations_per_cm": [2879], "bonded_neighbours_Å": {"Ge11": "Si27 2.39, Ge23 2.42, Ge12 2.53", "Ge15": "Si31 2.45, Si27 2.45, Ge16 2.50", "H145": "Cl146 1.29", "Cl146": "H145 1.29"}, "loewdin_charges_e": {"Ge11": 0.19, "Ge15": -0.19, "H145": 0.28, "Cl146": -0.05, "mean of all atoms": 0.03}, "gap_eV": {"r²SCAN+rVV10": 0.79, "HSE06-D3(BJ)": 1.18}, "dipole_e_Å": -0.08}, {"state": "the path's end", "is": "a minimum", "energy_eV": 1.29, "lengths_Å": {"Cl146–H145": 1.35, "Ge15–H145": 4.85, "Ge11–Cl146": 3.01}, "stiff_vibrations_per_cm": [2006], "bonded_neighbours_Å": {"Ge11": "Si27 2.37, Ge23 2.41, Ge12 2.56", "Ge15": "Si31 2.45, Si27 2.45, Ge16 2.50", "H145": "Cl146 1.35", "Cl146": "H145 1.35"}, "loewdin_charges_e": {"Ge11": 0.21, "Ge15": -0.14, "H145": 0.21, "Cl146": -0.16, "mean of all atoms": 0.03}, "gap_eV": {"r²SCAN+rVV10": 0.75, "HSE06-D3(BJ)": 1.14}, "dipole_e_Å": -0.24}, {"state": "the surface after the step", "is": "a minimum", "bonded_neighbours_Å": {"Ge11": "Si27 2.38, Ge23 2.41, Ge12 2.51", "Ge15": "Si31 2.46, Si27 2.46, Ge16 2.50"}, "loewdin_charges_e": {"Ge11": 0.19, "Ge15": -0.15, "mean of all atoms": 0.03}, "gap_eV": {"r²SCAN+rVV10": 0.78, "HSE06-D3(BJ)": 1.16}, "band_edges_from_the_vacuum_eV": {"r²SCAN+rVV10": {"highest_filled": -5.22, "lowest_empty": -4.44}, "HSE06-D3(BJ)": {"highest_filled": -5.36, "lowest_empty": -4.19}}, "dipole_e_Å": -0.19}, {"state": "the leaving gas", "is": "a molecule of HCl", "lengths_Å": {"Cl146–H145": 1.28}, "stiff_vibrations_per_cm": [2974], "bonded_neighbours_Å": {"H145": "Cl146 1.28", "Cl146": "H145 1.28"}, "loewdin_charges_e": {"H145": 0.28, "Cl146": -0.19, "mean of all atoms": 0.05}, "homo_lumo_gap_eV": {"r²SCAN+rVV10": 7.77, "HSE06-D3(BJ)": 8.29}}]}, "structures": {"about": "Positions in Å of the reacting groups and the atoms that hold them, with the vacuum along +z. The slab is periodic in its plane, so two bonded atoms may be printed a cell apart. The minima and saddles are r²SCAN+rVV10's.", "the path's start": "Ge11 8.51 7.73 15.34; Ge12 11.03 7.72 15.83; Ge15 8.37 11.56 15.26; Ge16 10.80 11.53 14.83; Ge23 7.81 5.69 14.20; Si27 7.81 9.61 14.04; Si31 7.79 13.47 13.97; H145 8.00 11.60 16.75; Cl146 7.43 7.88 17.26", "the saddle": "Ge11 8.65 7.73 15.01; Ge12 11.05 7.75 15.81; Ge15 8.21 11.54 15.69; Ge16 10.57 11.55 14.87; Ge23 7.79 5.63 14.18; Si27 7.84 9.76 14.04; Si31 7.82 13.33 14.05; H145 6.46 8.87 17.03; Cl146 7.20 7.91 17.46", "the path's end": "Ge11 8.58 7.73 15.01; Ge12 11.00 7.76 15.84; Ge15 8.21 11.54 15.70; Ge16 10.56 11.55 14.86; Ge23 7.79 5.62 14.17; Si27 7.83 9.77 14.05; Si31 7.83 13.33 14.05; H145 5.24 7.83 16.65; Cl146 6.48 7.85 17.17"}, "notes_on_the_results": {"doubts": ["At the saddle none of the step's own bonds is clearly forming or breaking: each is either well beyond a bond's length or little changed by the unstable mode, in which H145 moves most. So it's either a very loose saddle or that of another motion on the way, such as a group's turning. Values that rest on it are this path's, and a better path may lie lower."]}, "run_times": ["relaxations with the learned potential PET-MAD and D3(BJ) (146 atoms): 74 s on 8 vCPUs (AMD EPYC).", "r²SCAN+rVV10 relaxation in our DFT code, with the learned potential PET-MAD choosing the steps, 9 runs (144 to 148 atoms): 82 to 347 s each on 16 vCPUs (AMD EPYC, Intel Xeon).", "r²SCAN+rVV10 single point in our DFT code, with a search for lower electronic states, 11 runs (144 to 146 atoms): 267 to 1,190 s each on 16 vCPUs (AMD EPYC, Intel Xeon).", "search for the step's paths with the learned potential PET-MAD and D3(BJ) (146 atoms): 928 s on 16 vCPUs (AMD EPYC).", "r²SCAN+rVV10 search for saddles and their ends in our DFT code, with the learned potential PET-MAD choosing the steps (146 atoms): 2,277 s on 16 vCPUs (Intel Xeon).", "r²SCAN+rVV10 relaxation of a molecule in our DFT code, with the learned potential PET-MAD choosing the steps (2 atoms): 27 s on 8 vCPUs (AMD EPYC).", "r²SCAN+rVV10 single point of a molecule in our DFT code, with a search for lower electronic states (2 atoms): 27 s on 8 vCPUs (Intel Xeon).", "rev-vdW-DF2 single point of a molecule in our DFT code, with a search for lower electronic states (2 atoms): 19 s on 8 vCPUs (Intel Xeon).", "RPBE single point of a molecule in our DFT code, with a search for lower electronic states (2 atoms): 12 s on 8 vCPUs (Intel Xeon).", "HSE06-D3(BJ) single point of a molecule in our DFT code, with a search for lower electronic states (2 atoms): 20 s on 8 vCPUs (Intel Xeon).", "rev-vdW-DF2 single point in our DFT code, with a search for lower electronic states (146 atoms): 171 s on 16 vCPUs (AMD EPYC).", "RPBE single point in our DFT code, with a search for lower electronic states (146 atoms): 120 s on 16 vCPUs (AMD EPYC).", "HSE06-D3(BJ) single point in our DFT code, with a search for lower electronic states (146 atoms): 32 s on one H200.", "rev-vdW-DF2 single points on 3 structures in our DFT code, with a search for lower electronic states (146 atoms): 454 s on 16 vCPUs (AMD EPYC).", "RPBE single points on 3 structures in our DFT code, with a search for lower electronic states (146 atoms): 321 s on 16 vCPUs (AMD EPYC).", "HSE06-D3(BJ) single points on 3 structures in our DFT code, with a search for lower electronic states (146 atoms): 98 s on one H200.", "r²SCAN+rVV10 force constants by finite differences in our DFT code, 4 runs (144 to 146 atoms): 949 to 1,453 s each on 16 vCPUs (AMD EPYC).", "r²SCAN+rVV10 force constants by finite differences in our DFT code (2 atoms): 43 s on 8 vCPUs (Intel Xeon)."]}